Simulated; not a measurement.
{"formula": "Ni3Al", "space_group": "Pm-3m", "property": "magnetocrystalline anisotropy and orbital moments", "method": {"name": "r²SCAN with spin–orbit coupling, by second variation with a local stand-in for r²SCAN's exchange–correlation kernel in the spins' response", "program": "dft", "known_error": "We haven't tested its orbital moments against measurements."}, "notes": ["Orbital moments are means over a site's atoms, within atomic spheres, in second variation, and positive where parallel to the atom's spin.", "The finest k-mesh has 864 points, with 38 empty bands and a smearing of 0.1 eV.", "The remaining notes are on the crystal's structure and ground state.", "r²SCAN can give a metal moments that are too large, or that the real one lacks, and can choose the wrong order."], "structure": {"cell": {"a": 3.526}, "sites": [["Ni", "3c", 0, 0.5, 0.5], ["Al", "1a", 0, 0, 0]], "relaxed_in": "r²SCAN", "starting_structure": "a calculated one from the Materials Project"}, "values": {"anisotropy_constant_MJ_per_m3": null, "spin_magnetisation_T": 0.24, "orbital_moments_μB": {"spins along a": {"Ni": 0.019}}}, "measured": ["Measured: net moment 0.0563 μB/atom (at a low temperature).", "Measured: saturation moment per atom 0.0563 μB (magnetization measurement).", "Measured: saturation moment per atom 0.0575 μB (L12)."], "ground_state": {"method": "r²SCAN", "program": "dft", "energy_above_hull_meV_per_atom": 0, "magnetic_order": "ferromagnetic"}, "notes_on_the_results": {"notes": ["Spin–orbit coupling is added to the collinear state by second variation. In r²SCAN the spin moments within atomic spheres are Ni 0.36, Al −0.03 μB.", "The crystal and its order are cubic, so to second order in the coupling no direction is favoured. The fourth-order constant that is left isn't calculated. In a metal it is usually some hundredths of a MJ/m³, but can be much more where an atom has a large orbital moment."]}, "run_times": {"this_property": ["r²SCAN single point with force-theorem magnetic anisotropy (4 atoms, 864 k-points, spin-polarised): 15 s on 4 vCPUs (AMD EPYC)."]}}